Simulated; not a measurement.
{"formula": "Sr2Rh4Bi3Sb", "space_group": "P-4m2", "property": "Mössbauer parameters", "of": {"nucleus": "121Sb"}, "method": {"name": "r²SCAN", "program": "dft", "known_error": "In our tests its isomer shifts missed 16 measured ones by 0.5 mm/s on average, and its quadrupole couplings missed 83 measured ones of various elements, three of them Sb's, by 10% in the median."}, "notes": ["The parameters are for atoms at rest. Velocities are for the γ ray of 37.13 keV. The coupling is eQVzz, for the ground level's tabulated quadrupole moment Q of −543 mb (Stone, IAEA, INDC(NDS)-0833, 2021).", "The hyperfine field rests on the calculated magnetic order, leaves out its orbital and dipolar parts, and isn't given as a value. At Sb in Pd₂MnSb it was 15% too large (Phys. Rev. C 13, OSTI 7362589).", "The isomer shift is against InSb, from the density at the nucleus by a straight line that is fitted to the measured shifts of 16 sites. In our tests that line put InSb itself at +0.47 mm/s, and not at zero. How well it ranks similar crystals hasn't been tested.", "Spin–orbit coupling is left out, which can move the gradients at and beside Bi and Sb. In our tests it moved some heavy elements' by next to nothing, and Bi's in Bi₂Se₃ by over half.", "The gradients are those of the magnetic state, whose order, uneven filling of the orbitals or slight distortion can give a site a gradient or an asymmetry that the structure's symmetry forbids.", "The remaining notes are on the crystal's structure and ground state.", "The magnetic orders were compared without spin–orbit coupling, which is strong on Rh, and can change which is lowest."], "caution": "The crystal's structure or ground state is in some doubt; see the notes after the results.", "values": {"sites": {"Sb": {"isomer_shift_mm_per_s": 1.02, "quadrupole_coupling_mm_per_s": 6.45, "Vzz_1e21_V_per_m2": -14.7, "asymmetry": 0, "Vzz_axis": "along c", "contact_hyperfine_field_T": null}}}, "structure": {"cell": {"a": 4.692, "c": 10.743}, "sites": [["Sr", "2g", 0, 0.5, 0.2491], ["Rh", "1a", 0, 0, 0], ["Rh", "1b", 0.5, 0.5, 0], ["Rh", "2g", 0, 0.5, 0.6197], ["Bi", "1c", 0.5, 0.5, 0.5], ["Bi", "2g", 0, 0.5, 0.8711], ["Sb", "1d", 0, 0, 0.5]], "relaxed_in": "r²SCAN", "starting_structure": "a calculated one from the Alexandria database"}, "ground_state": {"method": "r²SCAN", "program": "dft", "energy_above_hull_meV_per_atom": 34, "magnetic_order": "antiferromagnetic", "kind_of_order_is_decided_in_this_method": false}, "notes_on_the_results": {"notes": ["At Sb the calculation gives a contact hyperfine field of zero.", "By Löwdin's projections, Sb's valence shell holds 1.53 s and 3.36 p electrons, of which the p orbital along the axis of Vzz holds 1.26 electrons, and the two across it 1.05 each on average. These counts move charge from anions to cations, so they compare only between sites with like neighbours, and to about 0.03 electron. In our tests such counts followed large changes of a gradient, but not always those of about 10%. In a few test crystals an s electron was worth about −19 mm/s of shift, and a p electron +1.", "The remaining notes are on the crystal's structure and ground state.", "The magnetic order is undecided, since the lowest states are too close to rank with confidence. DFT often gives a metal weak moments that the real one lacks, so this one's may not be real."]}, "run_times": {"this_property": ["r²SCAN single point with electric field gradients, 2 runs (20 atoms, spin-polarised): 1.7 min (256 k-points) and 3.7 min (392 k-points) on 16 vCPUs (AMD EPYC).", "r²SCAN single point (20 atoms, 256 k-points, spin-polarised): 2.9 min on 16 vCPUs (AMD EPYC).", "Together these used 2.2 vCPU-hours."]}}